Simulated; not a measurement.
{"formula": "LuPtBi", "space_group": "F-43m", "property": "sound speeds, the Debye temperature, and rough estimates of the thermal conductivity", "method": {"name": "Christoffel's equation for sound, starting from the crystal as relaxed in AM05", "program": "VASP 6.6.1", "run_in": "AM05", "by_quantity": ["Debye temperature, longitudinal speed of sound, transverse speed of sound: AM05, from the elastic constants"], "in_general": "The elastic constants, from strained cells in the ground state's own method, give the speeds and the Debye temperature. Cahill's model gives the conductivity of a glass, and Slack's formula a rough one for the crystal, with no scattering calculated and the anharmonicity guessed from Poisson's ratio. In our test on 51 measured crystals, with r²SCAN's elastic constants, Slack's was typically off by a factor of 2.6, either way. The ground state's own program gives the stresses. Our own scripts fit the elastic constants to them, and apply the published formulas."}, "structure": {"cell": {"a": 6.582}, "sites": [["Lu", "4a", 0, 0, 0], ["Pt", "4c", 0.25, 0.25, 0.25], ["Bi", "4b", 0.5, 0.5, 0.5]], "relaxed_in": "AM05", "starting_structure": "a calculated one from the Materials Project"}, "values": {"longitudinal_sound_speed_of_a_polycrystal_in_km/s": 3.48, "shear_sound_speed_of_a_polycrystal_in_km/s": 1.84, "Debye_mean_of_the_sound_speeds_in_km/s": 2.06, "highest_sound_speed_in_any_direction_in_km/s": 3.51, "lowest_sound_speed_in_any_direction_in_km/s": 1.8, "acoustic_impedance_of_a_polycrystal_in_MRayl": 47.0, "Debye_temperature_from_the_elastic_constants_in_K": 213, "least_lattice_thermal_conductivity_at_300_K_by_Cahill's_model_in_W/(m_K)": 0.47, "lattice_thermal_conductivity_at_300_K_by_Slack's_formula_in_W/(m_K)": null}, "notes_on_the_results": {"notes": ["Sound, from the elastic constants by VASP's AM05: in a polycrystal 3.48 km/s lengthwise and 1.84 in shear, from a bulk modulus of 103 GPa, a shear modulus of 45.8 GPa and a density of 13.49 g/cm³. Its acoustic impedance is 47.0 MRayl.", "The three waves' speeds in km/s are 3.45, 1.88 and 1.88 along a. Over all directions they range from 1.80 to 3.51.", "Debye temperature: 213 K, from a mean speed of 2.06 km/s, which is over the single crystal's directions and weights the slowest waves most.", "Cahill's model gives 0.47 W/(m K) at 300 K for the conductivity that its lattice would have as a glass, which is roughly the least that it could have.", "In AM05 it is a metal, whose electrons carry and scatter heat, so Slack's estimate is left out."]}, "run_times": {"this_calculation": ["The learned potential PET-OMat, finite-difference Hessian to precondition DFT's relaxation, 2 runs (3 atoms): 9 s each on 4 vCPUs (AMD EPYC).", "VASP, AM05 relaxation in a fixed cell for the elastic constants, 2 runs (3 atoms, 16×16×16 k-mesh, 3 steps): 8.1 to 8.5 min each on 16 vCPUs (AMD EPYC).", "Together these used 4.5 vCPU-hours."]}}